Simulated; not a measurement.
{"formula": "Li2Sb", "space_group": "P-62c", "property": "optical response and colour of a metal", "method": {"name": "r²SCAN", "program": "dft", "known_error": "In our tests on 21 metals, its reflectance near 633 nm missed the measured one by 4 percentage points in the median, but by 19 to 28 in copper, TiN and AuAl₂, and in an earlier test by 38 in VN."}, "notes": ["The spectrum is that of independent particles, without local fields or spin–orbit coupling. The free electrons' damping isn't calculated, but taken as 0.1 eV. The transitions between bands are smeared by 0.1 eV, and their lifetimes, which would smooth peaks and dips, are left out.", "The lowest plasmon is taken as the first energy at which ε₁ rises through zero with an ε₂ under 2, or under 5 if that zero is sharp. The strongest peak of energy loss can lie far higher. Over 8 eV ε₁ often grazes zero, so the plasmon can be many eV wide, and another zero could have counted. Its energy hasn't been tested against measurement."], "caution": "Some of these results are doubtful; see the notes after them.", "values": {"unscreened_plasma_energy_of_free_electrons_eV": 2.85, "least_unscreened_plasma_energy_over_polarisations_eV": 0.54, "polarisation_of_plasmon_and_onset": "along c", "lowest_plasmon_eV": 13.29, "interband_onset_eV": 0.42, "reflectance_percent": {"450 nm": 40, "550 nm": 41, "633 nm": 41, "650 nm": 41}, "permittivity_at_633_nm": {"ε1": 0.41, "ε2": 5.9}, "dip_in_reflectance": {"wavelength_nm": 400, "reflectance_percent": 34}, "interband_ε2": {"0.5 eV": 4.9, "0.75 eV": 15, "1 eV": 7.4, "1.25 eV": 14, "1.5 eV": 16, "2 eV": 5.1, "3 eV": 4.9, "5 eV": 8.6}, "colour_CIELAB": {"L*": 70, "a*": 1, "b*": 1, "C*": 2}, "sunlight_absorbed_by_an_opaque_piece_percent": 61, "daylight_through_a_10_nm_film_percent": 53, "width_of_hyperbolic_range_eV": 0.33, "absorption_of_a_small_sphere_in_water_um2_per_um3": {"400 to 700 nm": 10, "700 to 1350 nm": 2.2}, "mean_interband_ε2_from_800_to_2500_nm": 12}, "structure": {"cell": {"a": 7.941, "c": 6.521}, "sites": [["Li", "6g", 0.2915, 0, 0], ["Li", "6h", 0.0091, 0.6357, 0.25], ["Sb", "2b", 0, 0, 0.25], ["Sb", "4f", "1/3", "2/3", 0.5223]], "relaxed_in": "r²SCAN", "starting_structure": "a measured one from the Crystallography Open Database"}, "ground_state": {"method": "r²SCAN", "program": "dft", "energy_above_hull_meV_per_atom": 0, "magnetic_order": "none"}, "notes_on_the_results": {"notes": ["A reflectance is a flat surface's at normal incidence, and the colour is that of its mirror reflection in daylight. They and ε are means over polarisations. The film is free-standing, and the sunlight is AM1.5G. The sphere is far smaller than the wavelength, and a value for a range is a mean over photon energy. The dip is the lowest clear local minimum from 390 to 750 nm, and its place is only rough.", "The crystal is so anisotropic that the film is calculated from the whole tensor of ε, and not from its mean. The film's value is the daylight that passes through flat grains which are much wider than the wavelength, averaged over all their orientations, for unpolarised light that falls face on. A single crystal 10 nm thick would pass 45 to 75%, depending on its orientation. A film whose grains are far smaller than its thickness would pass 47%, by Bruggeman's effective medium. We haven't tested either model of the grains against a measured film, and grains of a size between them can give a value outside both.", "The free electrons' plasma energy is 2.85 eV (0.5 across c and 4.9 along c). The plasmon is given for light polarised along c, where the crystal conducts best. That polarisation's ε₁ first rises through zero at 0.68 eV, but with an ε₂ of 36 that is too damped to count as a plasmon. The lowest zero that is sharp, or has little loss, is the plasmon at 13.29 eV.", "Up to 8 eV, the mean ε₂ of the transitions between bands has local peaks of 15 at 0.8 eV, 16 at 1.4 eV and 19 at 4.3 eV. For light polarised along c, the ε₂ of the transitions between bands first reaches 1 at 0.42 eV. A clear window, in which it stays under 1 just above the plasmon, is looked for only where the plasmon lies under 5 eV.", "At 633 nm, by axis, ε is 8.8 + 0.54i across c and −16 + 16i along c. Depending on the polarisation, it reflects 25% across c and 74% along c, a contrast of 49 points.", "Between 0.5 and 5 eV, a small sphere of it in water absorbs with its most prominent peak at 2.90 eV, where its cross-section for each volume is 21 μm² per μm³ and ε is −2.2 + 5.3i for the polarisation that absorbs most. By 5 eV that cross-section has risen further, to 66. The sphere's plasmon needs ε₁ near −3.5 and a small ε₂.", "From 1.96 eV to 2.29 eV the crystal is hyperbolic: ε₁ is negative for one polarisation and positive for another, and in both larger in size than ε₂. The loss matters least at 2.16 eV, where ε is 9.9 + 0.42i across c and −12 + 9.9i along c. Its lower end is set by the negative ε₁, and just beyond it ε is −17 + 17i along c. Its upper end is set by the negative ε₁, and just beyond it ε is −7.9 + 8.1i along c. The next widest such range is from 0.30 to 0.56 eV.", "Its free electrons move almost only along one direction. Such a metal often opens a gap by a Peierls distortion, which needs a larger cell or less symmetry than the relaxation allows."]}, "run_times": {"this_property": ["r²SCAN single point with independent-particle optics (18 atoms, 252 k-points, 103 empty bands): 76 min on 4 vCPUs (AMD EPYC)."]}}